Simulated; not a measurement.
{"formula": "EuIr2B2", "space_group": "Fddd", "property": "relaxed structure and formation energy", "method": {"name": "r²SCAN", "program": "dft", "known_error": "On alloys and other crystals with few anions or none in our tests, it missed measured formation enthalpies by 0.05 eV per atom and volumes by 1.5% on average. Its competing phases and elements may have used one too. Put on one zero, their energies agreed within 0.13 meV per atom in nine of ten, but about one magnetic run in fifty ended in another state."}, "notes": ["A learned potential took the relaxation's first steps, and DFT finished it. No distortion of lower symmetry was looked for, except any that an order of spins or orbitals brings, so the crystal may be unstable against one.", "The hull is built from a list of measured and predicted phases of these elements, in the same method. Most of those were relaxed by a learned potential and then loosely by DFT, which in a few left the potential's cell as it was.", "In our tests the cohesive energies of 22 transition metals missed by 0.4 eV per atom on average, and a compound carries its elements' errors in proportion.", "The states at the Fermi level are averaged over about 0.1 eV.", "r²SCAN puts Eu's filled 4f levels too high, which narrows the gap of a compound of divalent Eu or closes it, and its volume can be 5% too small. It also binds trivalent Eu too weakly, by about 0.6 eV for each Eu atom beyond its usual error, in our test against measurement.", "r²SCAN can choose the wrong magnetic order in a metal."], "caution": "Some of these results are doubtful; see the notes after them.", "structure": {"origin_choice": 2, "cell": {"a": 6.041, "b": 9.346, "c": 10.639}, "sites": [["Eu", "8a", 0.125, 0.125, 0.125], ["Ir", "16g", 0.125, 0.125, 0.4941], ["B", "16f", 0.125, 0.4483, 0.125]], "relaxed_in": "r²SCAN", "before_relaxation": {"source": "a measured one from the Crystallography Open Database", "space_group": "Fddd", "origin_choice": 2, "cell": {"a": 6.014, "b": 9.343, "c": 10.672}, "sites": [["Eu", "8a", 0.125, 0.125, 0.125], ["Ir", "16g", 0.125, 0.125, 0.4948], ["B", "16f", 0.125, 0.449, 0.125]]}}, "values": {"formation_energy_eV_per_atom": -0.786, "energy_above_hull_meV_per_atom": 0, "cohesive_energy_eV_per_atom": 6.55, "band_gap_eV": 0.0, "states_at_fermi_level_per_eV_per_atom": 0.36, "unenhanced_sommerfeld_coefficient_mJ_per_K2_per_mol_of_atoms": 0.85, "density_g_per_cm3": 12.34, "volume_Å3_per_atom": 15.02, "magnetic_order": "ferromagnetic", "kind_of_order_is_decided_in_this_method": true, "net_moment_μB_per_formula_unit": 6.87, "formation_energy_with_spin_orbit_eV_per_atom": -0.777, "band_gap_with_spin_orbit_eV": 0.0, "states_at_fermi_level_with_spin_orbit_per_eV_per_atom": 0.61, "dimensions_of_bonding": 3, "is_polar": false, "nearest_neighbours_Å": {"Ir–B": 2.09, "Eu–B": 3.02}, "neighbours": {"Eu": "10 B (2 at 3.02, 4 at 3.13 and 4 at 3.44 Å), 8 Ir (4 at 3.06 and 4 at 3.33 Å) and 4 Eu at 3.85 Å", "Ir": "4 B (2 at 2.09 and 2 at 2.16 Å), 3 Ir (1 at 2.78 and 2 at 2.79 Å) and 4 Eu (2 at 3.06 and 2 at 3.33 Å)", "B": "4 Ir (2 at 2.09 and 2 at 2.16 Å) and 5 Eu (1 at 3.02, 2 at 3.13 and 2 at 3.44 Å)"}, "lowest_mixture_of_other_formulas": [{"formula": "Eu2Ir5B4", "space_group": "Fmmm", "share_of_atoms": 0.854, "formation_energy_eV_per_atom": -0.737, "structure_is_by_analogy": true}, {"formula": "EuB6", "space_group": "Pm-3m", "share_of_atoms": 0.104, "formation_energy_eV_per_atom": -0.55, "structure_is_from": "the Materials Project"}, {"formula": "Eu5Ir2", "space_group": "C2/c", "share_of_atoms": 0.042, "formation_energy_eV_per_atom": -0.417, "structure_is_by_analogy": true}], "energy_above_that_mixture_meV_per_atom": -82}, "measured": ["Measured at an unlisted temperature: a = 6.014 Å, b = 9.343 Å and c = 10.672 Å (Jung, Journal of the Less Common Metals, 1991; COD 1510674). The relaxed volume is 0.2% larger. In the measured cell, the relaxed fractional coordinates put every atom within 0.01 Å of its measured place.", "Measured: volume 14.99 Å³/atom (diffraction)."], "notes_on_the_results": {"notes": ["The values with spin–orbit coupling rest on a further run, with no atom moved and the spins started along c. All the others leave it out. The coupling's change in the states at the Fermi level is so large that it may come from a sharp peak in the density of states, and is then unreliable.", "The formation energy is relative to distorted bcc Eu (antiferromagnetic in r²SCAN), fcc Ir and α-rhombohedral B.", "Learned potentials relaxed some other structures of this formula and put them higher, and DFT didn't calculate them. The nearest is in space group I4/mmm, and is estimated to lie about 115 meV per atom higher.", "The relaxed crystal is itself among the listed phases, one from the Materials Project, and the Materials Project or the COD lists a sample in its space group."]}, "run_times": {"relaxation_and_ground_state": ["r²SCAN single point, 3 runs (10 atoms, spin-polarised): from 11 s (4×4×4 k-mesh) to 32 s (7×7×7 k-mesh, light settings) on 4 vCPUs (AMD EPYC), summing to 60 s.", "r²SCAN single point, 8 runs (spin-polarised): from 9 s (10 atoms, 360 k-points, light settings) to 28 s (20 atoms, 288 k-points) on 16 vCPUs (AMD EPYC), summing to 2.9 min.", "r²SCAN relaxation (10 atoms, 256 k-points, spin-polarised, 6 steps): 15 s on 16 vCPUs (AMD EPYC).", "r²SCAN single point with band energies (10 atoms, 576 k-points, bands at 258 k-points, spin-polarised): 28 s on 16 vCPUs (AMD EPYC).", "r²SCAN single point with density of states (10 atoms, 135 k-points, 1,080-point k-mesh for the density of states, spin-polarised): 11 s on 16 vCPUs (AMD EPYC).", "r²SCAN+SOC single point with density of states (10 atoms, 135 k-points, 1,080-point k-mesh for the density of states): 2.1 min on 16 vCPUs (AMD EPYC).", "Together these used 98 vCPU-minutes."]}}